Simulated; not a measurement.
{"subject": "A step of wet etching: the Ge–H bond of GeH(GeH₃)₂–H, attacked in water by NH₂O⁻, with 3 further water molecules", "context": "The cluster is a free molecule that stands for one site of germanium, with no lattice to hold it. The etchant is met in alkalis with hydroxylamine. Clusters and etchants are crossed systematically, so this needn't be a workable etch, and one step's rate isn't a film's etch rate.", "cluster_smiles": "[GeH3][GeH:1]([GeH3])[H:2]", "etchant_smiles": "[O-:3]N", "numbered_atoms": "1 is the centre, 2 leaves it, and 3 or an atom like it attacks. Protons on N, O, S and halogens are free to move, so the names are of the starting forms.", "total_charge": -1, "method": {"search": "A learned potential (OrbMol-v2), with a correction for the solvent that we fitted to DFT, searched at random for the complexes, intermediates and saddles, with protons passing directly or by way of the other molecules. It kept only paths on which the named etchant breaks the named bond, though a water may bind the centre too, and which leave the cluster's other bonds whole. So an attack by another of the molecules, on another bond or on a capping group may be faster. Most of that search ran on a quicker network that we taught to copy the potential, which then refined the lowest. All structures are closed shells, so no path by way of radicals, or of the solid's own electrons and holes, was searched.", "structures_and_vibrations": "B3LYP-D4 in PySCF, in a C-PCM continuum of water with SMD's radii (but at least 2 Å for metals), then converged the lowest candidates, followed each saddle downhill to both its ends by relaxations in short steps, and gave the vibrations, by differences of its forces. Its basis is def2-SVP on H to F, and def2-TZVP on heavier atoms without the main groups' f functions, with diffuse functions on N, chalcogens and halogens. Every structure, vibration and energy here is from DFT or beyond. ", "energies": "Final energies are single points by PySCF, in the def2-TZVPD basis with density fitting, in SMD's continuum of water at 25 °C, with SMD18's radii for Br and I and at least 2 Å for each metal. Elements past Kr have def2's scalar-relativistic core potentials, and there is no other relativity, no spin–orbit coupling and no counterpoise correction. The second continuum is C-PCM, with 1.2 times the van der Waals radii (1.32 Å for H, and at least 2.4 Å for metals) and no surface tensions. The values in a vacuum are on the same structures. There most ions with two or more negative charges don't bind their last electrons, which only the basis holds in. CCSD(T) is a composite estimate of its basis limit in a vacuum, with ωB97M-V's solvation energy added: Hartree–Fock in quadruple zeta, MP2's correlation extrapolated from triple and quadruple zeta (both by PySCF), and Psi4's DLPNO-CCSD(T) less its local MP2 in triple zeta, with its normal cut-offs, but for a tight one on pairs and looser ones on triples. The bases are jun-cc-pV(n+d)Z for H, B to F and Al to Cl, cc-pwCVnZ for the d block, and aug-cc-pwCVnZ less its highest diffuse shell for the heavier p block, with core potentials from Cu on. The d block's outer cores and the heavier p block's d shells are correlated, and other cores are frozen. On 14 small reactions of ours, the local approximation was 0.014 eV (0.6% of their mean size) from canonical CCSD(T) on average, and at most 0.04 eV (3%), and bound every complex a little too weakly.", "charges_and_bond_orders": "Charges, Wiberg's bond orders (both in intrinsic atomic orbitals) and frontier levels are ωB97M-V's in SMD. Atoms are numbered by their lines in that point's own structure, and angles are in degrees.", "free_energies": "A free energy adds to each method's energy the zero-point and thermal terms of a rigid rotor and harmonic oscillator, with Grimme's free-rotor entropy for soft modes, at 1 mol/L. Each state is the lowest arrangement that was found for it, with no symmetry number or entropy of conformers, so values are for one bond. Changes of conformer and of hydrogen bonds, the moves of protons away from an intermediate's centre or within the reactants' and products' complexes, and a metal's uptake of water are all taken to be fast.", "barriers_and_rates": "The barrier is the largest rise in free energy along the path, from the separate reactants, their complex, or any intermediate that is reached before that rise's top. B3LYP-D4, with estimated thermal terms, judges which minima off the path are so reached. But where such a minimum seemed deep enough to raise the barrier, and its way in lay within about 30 kJ/mol of that top, ωB97M-V at 25 °C settles it for all methods. Every method's barrier is along the path that is lowest by ωB97M-V, which needn't be its own lowest. Rates are Eyring's, with no tunnelling or recrossing. The continuum is that of pure water at 25 °C at every temperature, which is a rough stand-in for a hot or concentrated bath, and its own entropy is counted in the energy. Bringing molecules together costs a gas's entropy here, so a barrier from the separate reactants probably grows too fast with temperature, by roughly 15 kJ/mol in 100 K, and these rates give no reliable activation energy."}, "known_errors": "These calculations missed their check against measurements, in every method. On 31 measured rates of molecules in water, ωB97M-V's barriers are 13 kJ/mol (17%) off on average, which is over a hundredfold in rate. It orders 49 of 53 clearly different pairs of molecules' rates rightly, but its differences are about as far off as the measured ones are large. Against 19 etch rates of Si, Ge and their compounds, each taken as one site's barrier, it's 27 kJ/mol (30%) off, and orders only 16 of 21 clear pairs rightly, so it doesn't predict selectivities. Its 22 activation energies are 30 kJ/mol (51%) too low on average. No molecule tested an oxidation, fluoride's attack on Si, or any bond of Si or Ge but Si–O, and nothing tested HfO₂, ZrO₂, a low-k film or any III–V compound but AlN. For bonds of Ge, ωB97M-V rightly makes SiGe slower than Si in TMAH, but with a barrier 40 kJ/mol (46%) too high. That of Ge in H₂O₂ is 57 (83%) too high, which wrongly makes it slower than Si there, though it really etches far faster. In our own tests, three new searches in place of the one, with an earlier and less thorough way of following them up, moved 102 barriers by 4 kJ/mol (6%) on average, 13 of them by over 10, and by at most 26. Converging and vibrating the structures again in a triple-zeta basis on every atom moved 21 smaller cases' barriers by 1.2 kJ/mol (1.4%) on average, and by at most 4. The forces leave out the grid's response. Adding it, on a finer grid, moved 34 structures' free energies by 0.3 kJ/mol on average (0.4% of a typical barrier), and by at most 3.", "separate_reactants": {"about": "The zero of every level is the cluster alone at 1 mol/L, and the etchant together with its waters at 1 mol/L, each in the continuum. The etchant's waters are arranged as in a further search, for forms with fewer hydrogen bonds, whose softer vibrations lower the free energy. ", "cluster": {"centre": "Ge2", "centre's_charge": 0.15, "centre's_neighbours": [{"atoms": "Ge2–H7", "group": "H, which leaves", "length_ang": 1.546, "bond_order": 0.97, "charge": -0.08}, {"atoms": "Ge2–Ge1", "group": "GeH₃", "length_ang": 2.437, "bond_order": 0.99, "charge": 0.28, "angle_from_the_leaving_atom": 110}, {"atoms": "Ge2–Ge3", "group": "GeH₃", "length_ang": 2.437, "bond_order": 0.99, "charge": 0.28, "angle_from_the_leaving_atom": 110}, {"atoms": "Ge2–H8", "group": "H", "length_ang": 1.546, "bond_order": 0.97, "charge": -0.08, "angle_from_the_leaving_atom": 107}], "highest_filled_eV": -9.348, "lowest_empty_eV": 1.337}, "etchant_with_its_waters": {"molecules": "H₂NO⁻ + 3 H₂O", "highest_filled_eV": -8.154, "imaginary_modes_counted_as_real_per_cm": ["20i"]}}, "mechanism": "associative: the centre takes a new group, and the bond breaks afterwards", "lowest_path_found": [{"point": "the reactants' complex", "molecules": "Ge₃H₈ + H₂NO⁻ + 3 H₂O", "free_energy_at_25_C_kJ_per_mol": {"ωB97M-V": 29.7, "PBE0-D3(BJ)": 26.3, "r²SCAN-D4": 28.7, "LC-ωPBE-D3(BJ)": 27.2, "ωB97M-V in C-PCM": 49.2}, "energy_without_thermal_terms_by_ωB97M-V_kJ_per_mol": -28.6, "centre": "Ge2", "centre's_charge": 0.14, "centre's_neighbours": [{"atoms": "Ge2–H4", "group": "H, which leaves", "length_ang": 1.546, "bond_order": 0.96, "charge": -0.08}, {"atoms": "Ge2–Ge1", "group": "GeH₃", "length_ang": 2.436, "bond_order": 0.99, "charge": 0.27, "angle_from_the_leaving_atom": 110}, {"atoms": "Ge2–Ge3", "group": "GeH₃", "length_ang": 2.436, "bond_order": 1.0, "charge": 0.27, "angle_from_the_leaving_atom": 110}, {"atoms": "Ge2–H13", "group": "H", "length_ang": 1.547, "bond_order": 0.97, "charge": -0.07, "angle_from_the_leaving_atom": 107}]}, {"point": "held point 1", "what": "No clearly lower saddle was found for this part, in which Ge2–O5 forms. So B3LYP-D4 held that bond at a series of lengths, and relaxed each structure from its neighbour, starting from an arrangement that the learned potential had searched for. All of that scan lies under a minimum with the bond whole, in another arrangement, so this is that minimum, with the bond held. Any barrier between the two arrangements isn't counted.", "scan's_lengths_ang": [2.29, 2.31, 2.47, 2.63], "scan's_B3LYP-D4_energies_above_a_minimum_with_the_bond_whole_kJ_per_mol": [-32.2, -33.5, -39.2, -43.7], "free_energy_at_25_C_kJ_per_mol": {"ωB97M-V": 74.3, "PBE0-D3(BJ)": 75.0, "r²SCAN-D4": 74.0, "LC-ωPBE-D3(BJ)": 84.1, "ωB97M-V in C-PCM": 72.6}, "energy_without_thermal_terms_by_ωB97M-V_kJ_per_mol": 17.9, "centre": "Ge2", "centre's_charge": 0.31, "centre's_neighbours": [{"atoms": "Ge2–H4", "group": "H, which leaves", "length_ang": 1.549, "bond_order": 0.93, "charge": -0.1}, {"atoms": "Ge2–Ge1", "group": "GeH₃", "length_ang": 2.544, "bond_order": 0.83, "charge": 0.09, "angle_from_the_leaving_atom": 97}, {"atoms": "Ge2–Ge3", "group": "GeH₃", "length_ang": 2.441, "bond_order": 0.97, "charge": 0.23, "angle_from_the_leaving_atom": 117}, {"atoms": "Ge2–O5", "group": "O(N)", "length_ang": 2.27, "bond_order": 0.24, "charge": -0.68, "hydrogen_bonds_accepted": 1, "angle_from_the_leaving_atom": 82}, {"atoms": "Ge2–H13", "group": "H", "length_ang": 1.55, "bond_order": 0.91, "charge": -0.11, "angle_from_the_leaving_atom": 119}]}, {"point": "intermediate 1", "what": "an adduct", "molecules": "Ge₃H₁₀NO⁻ + 3 H₂O", "free_energy_at_25_C_kJ_per_mol": {"ωB97M-V": 73.3, "PBE0-D3(BJ)": 74.0, "r²SCAN-D4": 73.0, "LC-ωPBE-D3(BJ)": 83.1, "ωB97M-V in C-PCM": 71.6}, "energy_without_thermal_terms_by_ωB97M-V_kJ_per_mol": 17.9, "centre": "Ge2", "centre's_charge": 0.31, "centre's_neighbours": [{"atoms": "Ge2–H4", "group": "H, which leaves", "length_ang": 1.549, "bond_order": 0.93, "charge": -0.1}, {"atoms": "Ge2–Ge1", "group": "GeH₃", "length_ang": 2.544, "bond_order": 0.83, "charge": 0.09, "angle_from_the_leaving_atom": 97}, {"atoms": "Ge2–Ge3", "group": "GeH₃", "length_ang": 2.441, "bond_order": 0.97, "charge": 0.23, "angle_from_the_leaving_atom": 117}, {"atoms": "Ge2–O5", "group": "O(N)", "length_ang": 2.27, "bond_order": 0.24, "charge": -0.68, "hydrogen_bonds_accepted": 1, "angle_from_the_leaving_atom": 82}, {"atoms": "Ge2–H13", "group": "H", "length_ang": 1.55, "bond_order": 0.91, "charge": -0.11, "angle_from_the_leaving_atom": 119}]}, {"point": "saddle 1", "what": "Between the two ends of its descents, Ge2–H4 breaks, H23 moves from O9 to H4 and H24 moves from O7 to O9.", "unstable_mode_per_cm": "807i", "that_mode_mostly_changes": ["O9–H23", "H4–H23"], "free_energy_at_25_C_kJ_per_mol": {"ωB97M-V": 129.3, "PBE0-D3(BJ)": 123.7, "r²SCAN-D4": 114.4, "LC-ωPBE-D3(BJ)": 133.6, "ωB97M-V in C-PCM": 125.3}, "energy_without_thermal_terms_by_ωB97M-V_kJ_per_mol": 74.6, "centre": "Ge2", "centre's_charge": 0.48, "centre's_neighbours": [{"atoms": "Ge2–H4", "group": "H₂, which leaves", "length_ang": 2.193, "bond_order": 0.18, "charge": -0.3}, {"atoms": "Ge2–Ge1", "group": "GeH₃", "length_ang": 2.436, "bond_order": 0.96, "charge": 0.25, "angle_from_the_leaving_atom": 80}, {"atoms": "Ge2–Ge3", "group": "GeH₃", "length_ang": 2.434, "bond_order": 0.96, "charge": 0.27, "angle_from_the_leaving_atom": 79}, {"atoms": "Ge2–O5", "group": "O(N)", "length_ang": 1.92, "bond_order": 0.56, "charge": -0.66, "hydrogen_bonds_accepted": 0, "angle_from_the_leaving_atom": 176}, {"atoms": "Ge2–H13", "group": "H", "length_ang": 1.542, "bond_order": 0.93, "charge": -0.1, "angle_from_the_leaving_atom": 82}], "other_changing_bonds": [{"atoms": "H4–H23", "length_ang": 0.966, "bond_order": 0.54}, {"atoms": "O9–H23", "length_ang": 1.31, "bond_order": 0.35}], "other_imaginary_modes_counted_as_real_per_cm": ["12i"]}, {"point": "the products' complex", "molecules": "Ge₃H₁₀NO₂⁻ + H₂ + 2 H₂O", "free_energy_at_25_C_kJ_per_mol": {"ωB97M-V": 33.1, "PBE0-D3(BJ)": 44.7, "r²SCAN-D4": 31.4, "LC-ωPBE-D3(BJ)": 43.9, "ωB97M-V in C-PCM": 32.9}, "energy_without_thermal_terms_by_ωB97M-V_kJ_per_mol": -11.4, "centre": "Ge2", "centre's_charge": 0.59, "centre's_neighbours": [{"atoms": "Ge2–H4", "group": "H₂, which leaves", "length_ang": 3.597, "bond_order": 0, "charge": -0.0}, {"atoms": "Ge2–Ge1", "group": "GeH₃", "length_ang": 2.439, "bond_order": 0.95, "charge": 0.24}, {"atoms": "Ge2–Ge3", "group": "GeH₃", "length_ang": 2.444, "bond_order": 0.95, "charge": 0.22}, {"atoms": "Ge2–O5", "group": "O(N)", "length_ang": 2.15, "bond_order": 0.35, "charge": -0.65, "hydrogen_bonds_accepted": 1}, {"atoms": "Ge2–O7", "group": "OH", "length_ang": 1.974, "bond_order": 0.52, "charge": -0.99, "hydrogen_bonds_accepted": 0}, {"atoms": "Ge2–H13", "group": "H", "length_ang": 1.552, "bond_order": 0.91, "charge": -0.12}]}], "barrier": {"at_25_C_kJ_per_mol": {"ωB97M-V": 129.3, "PBE0-D3(BJ)": 123.7, "r²SCAN-D4": 114.4, "LC-ωPBE-D3(BJ)": 133.6, "ωB97M-V in C-PCM": 125.3}, "range_over_the_methods_kJ_per_mol": 19.2, "that_range_as_percent_of_ωB97M-V's_barrier": 15, "by_ωB97M-V_it_runs": "from the separate reactants to saddle 1", "its_parts_by_ωB97M-V_kJ_per_mol": {"energy_in_a_vacuum": 30.0, "the_continuum": 44.6, "zero_point_energy": -2.6, "thermal_enthalpy": -1.5, "minus_T_times_entropy": 58.8}, "the_same_rise_by_the_structures'_B3LYP-D4_kJ_per_mol": 128.6}, "rates": [{"celsius": 25, "barrier_by_ωB97M-V_kJ_per_mol": 129.3, "log10_of_the_rate_per_second_with_1_mol_per_L_of_etchant": {"ωB97M-V": -9.9, "PBE0-D3(BJ)": -8.9, "r²SCAN-D4": -7.2, "LC-ωPBE-D3(BJ)": -10.6, "ωB97M-V in C-PCM": -9.2}, "log10_of_the_dilute_rate_constant_from_the_separate_reactants_by_ωB97M-V_L_per_mol_s": -9.9}, {"celsius": 80, "barrier_by_ωB97M-V_kJ_per_mol": 139.9, "log10_of_the_rate_per_second_with_1_mol_per_L_of_etchant": {"ωB97M-V": -7.8, "PBE0-D3(BJ)": -7.0, "r²SCAN-D4": -5.6, "LC-ωPBE-D3(BJ)": -8.5, "ωB97M-V in C-PCM": -7.2}}], "net_reaction": {"about": "That bond's reaction with the neutral reagent, between separate molecules in the continuum with no explicit water, each at 1 mol/L but for water, which is pure. Against eight measured equilibria, ωB97M-V's net reactions are 28 kJ/mol (109%) too favourable for the four in which HF replaces a borate's OH, and 6 (47%) off on average for the rest.", "smiles": "NO + [GeH3][GeH2][GeH3] >> N[O][GeH]([GeH3])[GeH3] + [H][H]", "free_energy_at_25_C_kJ_per_mol": {"ωB97M-V": 9.4, "PBE0-D3(BJ)": 16.1, "r²SCAN-D4": 3.6, "LC-ωPBE-D3(BJ)": 14.6, "CCSD(T)": 11.0, "ωB97M-V in C-PCM": 8.4}, "energy_without_thermal_terms_by_ωB97M-V_kJ_per_mol": 14.1}, "other_saddles_or_held_points": {"about": "These are the structures' own B3LYP-D4 energies, with no thermal terms, above the reactants' complex. None is on the paths above.", "list": [{"between": ["the reactants' complex", "an adduct"], "is_a_saddle": true, "energy_kJ_per_mol": 74.7, "changing_bonds_ang": ["Ge–Ge 2.62", "Ge–O 2.17", "O–H 1.03", "O–H 1.56"]}, {"between": ["the reactants' complex", "the products' complex"], "is_a_saddle": true, "energy_kJ_per_mol": 107.8, "changing_bonds_ang": ["Ge–H 2.20", "Ge–O 1.93", "H–H 0.96", "O–H 1.32"]}, {"between": ["the products' complex", "an intermediate with the bond broken and a new group on the centre"], "is_a_saddle": true, "energy_kJ_per_mol": 110.1, "changing_bonds_ang": ["H–H 1.04", "O–H 1.22"]}, {"between": ["the reactants' complex", "an intermediate with the bond broken and a new group on the centre"], "is_a_saddle": true, "energy_kJ_per_mol": 118.4, "changing_bonds_ang": ["Ge–H 2.48"]}]}, "starts_in_the_search": 8480, "series": ["Ge–H, with H or GeH₃ on the centre, in which what changes is the number of GeH₃ groups on the centre", "MH–H with two M′H₃ groups, in which what changes is the elements M and M′", "GeH(GeH₃)₂–H with each etchant"], "structures_ang": {"the separate cluster": ["Ge 0.078 -1.775 1.013", "Ge -0.942 0.286 0.205", "Ge 0.616 1.564 -1.163", "H 1.325 -1.458 1.865", "H -0.905 -2.591 1.881", "H 0.518 -2.656 -0.175", "H -2.202 -0.053 -0.624", "H -1.400 1.145 1.406", "H -0.028 2.865 -1.689", "H 1.074 0.728 -2.376", "H 1.867 1.945 -0.344"], "the reactants' complex": ["Ge -1.849 2.319 -0.471", "Ge 0.510 2.176 0.117", "Ge 0.856 0.865 2.141", "H 1.317 1.568 -1.053", "O 0.209 -2.468 -0.534", "N -0.803 -1.493 -0.793", "O -0.291 -0.087 -3.047", "O 2.481 -1.255 -0.705", "O -0.152 -3.448 1.806", "H -2.042 2.909 -1.884", "H -2.523 0.934 -0.426", "H -2.580 3.236 0.534", "H 1.062 3.604 0.340", "H 0.307 1.636 3.361", "H 0.112 -0.481 2.057", "H 2.353 0.582 2.385", "H 0.000 -3.044 0.869", "H -0.881 -0.889 0.034", "H -0.487 -0.598 -2.189", "H 0.243 0.668 -2.758", "H 2.272 -0.310 -0.717", "H 1.570 -1.722 -0.641", "H 0.017 -2.716 2.417", "H -1.702 -1.986 -0.844"], "held point 1": ["Ge 3.241 1.594 -1.000", "Ge 0.804 1.362 -0.304", "Ge 1.086 -0.612 1.103", "H 0.679 2.731 0.411", "O -1.422 1.299 0.133", "N -1.793 1.624 1.470", "O -0.291 -1.775 -2.309", "O -2.790 -2.544 1.603", "O -2.439 -0.960 -0.564", "H 3.838 0.350 -1.731", "H 3.533 2.767 -1.990", "H 4.246 1.846 0.168", "H 0.228 1.204 -1.735", "H 2.280 -0.420 2.069", "H -0.144 -0.995 1.954", "H 1.433 -1.832 0.217", "H -1.371 2.538 1.678", "H -1.301 0.970 2.093", "H 0.373 -2.092 -1.675", "H -0.003 -0.869 -2.509", "H -2.664 -1.969 0.800", "H -3.713 -2.833 1.555", "H -2.051 -0.057 -0.267", "H -1.760 -1.322 -1.168"], "intermediate 1": ["Ge 3.241 1.594 -1.000", "Ge 0.804 1.362 -0.304", "Ge 1.086 -0.612 1.103", "H 0.679 2.731 0.411", "O -1.422 1.299 0.133", "N -1.793 1.624 1.470", "O -0.291 -1.775 -2.309", "O -2.790 -2.544 1.603", "O -2.439 -0.960 -0.564", "H 3.838 0.350 -1.731", "H 3.533 2.767 -1.990", "H 4.246 1.846 0.168", "H 0.228 1.204 -1.735", "H 2.280 -0.420 2.069", "H -0.144 -0.995 1.954", "H 1.433 -1.832 0.217", "H -1.371 2.538 1.678", "H -1.301 0.970 2.093", "H 0.373 -2.092 -1.675", "H -0.003 -0.869 -2.509", "H -2.664 -1.969 0.800", "H -3.713 -2.833 1.555", "H -2.051 -0.057 -0.267", "H -1.760 -1.322 -1.168"], "saddle 1": ["Ge 0.893 0.379 -1.780", "Ge -0.698 0.776 0.021", "Ge -2.871 1.709 -0.555", "H -1.659 -0.935 -0.957", "O 0.020 2.338 0.875", "N 1.307 2.079 1.450", "O 1.256 -2.725 1.078", "O 2.744 -0.372 1.302", "O -0.881 -3.005 -0.418", "H 2.066 1.384 -1.728", "H 0.172 0.566 -3.134", "H 1.472 -1.049 -1.746", "H -0.643 -0.203 1.212", "H -2.988 3.198 -0.152", "H -3.091 1.605 -2.078", "H -4.002 0.932 0.150", "H 1.941 2.779 1.050", "H 1.225 2.321 2.443", "H 0.978 -3.026 1.956", "H -0.654 -3.392 -1.277", "H 2.164 0.431 1.323", "H 2.140 -1.143 1.207", "H -1.327 -1.815 -0.735", "H 0.434 -2.831 0.493"], "the products' complex": ["Ge 1.645 -0.908 -1.982", "Ge -0.159 -1.459 -0.436", "Ge 0.289 -1.610 1.962", "H -1.506 0.920 -2.773", "O -0.290 0.673 -0.191", "N -1.534 1.155 0.294", "O -0.002 -3.391 -0.808", "O -0.700 3.640 1.133", "O 1.613 1.861 1.169", "H 2.444 -2.157 -2.424", "H 1.102 -0.235 -3.264", "H 2.650 0.079 -1.348", "H -1.646 -1.370 -0.873", "H -0.107 -2.982 2.562", "H 1.799 -1.421 2.240", "H -0.452 -0.521 2.776", "H -2.240 0.965 -0.428", "H -1.809 0.577 1.099", "H 0.895 1.365 0.658", "H -0.669 -3.874 -0.298", "H -1.143 2.799 0.811", "H 0.212 3.327 1.286", "H -2.100 1.195 -3.163", "H 1.707 1.371 1.999"]}, "run_times": ["search by a learned potential (OrbMol-v2) plus a model of solvation (24 atoms): 471 s on 32 vCPUs (Intel Xeon).", "convergence of saddles, with the descents to their ends, by B3LYP-D4 in C-PCM water, in PySCF, 8 runs (24 atoms): 98 to 1,733 s each on 8 vCPUs (AMD EPYC, Intel Xeon).", "relaxation of the lowest candidates by B3LYP-D4 in C-PCM water, in PySCF, 3 runs (24 atoms): 467 to 900 s each on 8 vCPUs (AMD EPYC).", "vibrations by B3LYP-D4 in C-PCM water, in PySCF, 6 runs (14 to 24 atoms): 204 to 1,009 s each on 16 vCPUs (AMD EPYC, Intel Xeon).", "def2-TZVPD single points in PySCF, in four functionals in SMD water, and in ωB97M-V also in C-PCM and a vacuum, 14 runs (2 to 24 atoms): 5 to 929 s each on 4 vCPUs (AMD EPYC, Intel Xeon).", "search by a learned potential (OrbMol-v2) plus a model of solvation, 6 runs (5 to 24 atoms): 11 to 585 s each on 16 vCPUs (AMD EPYC, Intel Xeon).", "relaxed scan of a bond by B3LYP-D4 in C-PCM water, in PySCF (24 atoms): 171 s on 8 vCPUs (AMD EPYC).", "relaxation of the lowest candidates by B3LYP-D4 in C-PCM water, in PySCF, 7 runs (2 to 14 atoms): 12 to 331 s each on 4 vCPUs (AMD EPYC).", "vibrations by B3LYP-D4 in C-PCM water, in PySCF, 6 runs (2 to 13 atoms): 4 to 227 s each on 4 vCPUs (AMD EPYC).", "search by a learned potential (OrbMol-v2) plus a model of solvation, 2 runs (2 to 5 atoms): 13 to 72 s each on 4 vCPUs (AMD EPYC)."]}